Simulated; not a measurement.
{"formula": "SrMgZn11", "space_group": "C2/m", "property": "optical response and colour of a metal", "method": {"name": "r²SCAN", "program": "dft", "known_error": "In our tests on 21 metals, its reflectance near 633 nm missed the measured one by 4 percentage points in the median, but by 19 to 28 in copper, TiN and AuAl₂, and in an earlier test by 38 in VN."}, "notes": ["The spectrum is that of independent particles, without local fields or spin–orbit coupling. The free electrons' damping isn't calculated, but taken as 0.1 eV. The transitions between bands are smeared by 0.1 eV, and their lifetimes, which would smooth peaks and dips, are left out.", "A reflectance is a flat surface's at normal incidence, and the colour is that of its mirror reflection in daylight. They and ε are means over polarisations. The film is free-standing and has that mean ε, and the sunlight is AM1.5G. The sphere is far smaller than the wavelength, and a value for a range is a mean over photon energy.", "The lowest plasmon is taken as the first energy at which ε₁ rises through zero with an ε₂ under 2, or under 5 if that zero is sharp. The strongest peak of energy loss can lie far higher. Over 8 eV ε₁ often grazes zero, so the plasmon can be many eV wide, and another zero could have counted. Its energy hasn't been tested against measurement."], "structure": {"cell": {"a": 5.231, "b": 12.802, "c": 6.884, "beta": 111.62}, "sites": [["Sr", "2a", 0, 0, 0], ["Mg", "2c", 0, 0, 0.5], ["Zn", "2d", 0, 0.5, 0.5], ["Zn", "4e", 0.25, 0.25, 0], ["Zn", "8j", 0.1046, 0.3828, 0.2256], ["Zn", "8j", 0.1825, 0.1805, 0.3544]], "relaxed_in": "r²SCAN", "starting_structure": "a calculated one from the Alexandria database"}, "values": {"unscreened_plasma_energy_of_free_electrons_eV": 5.63, "least_unscreened_plasma_energy_over_polarisations_eV": 4.88, "polarisation_of_plasmon_and_onset": "in the direction in which the crystal conducts best", "lowest_plasmon_eV": 11.5, "interband_onset_eV": null, "reflectance_percent": {"450 nm": 77, "550 nm": 77, "633 nm": 77, "650 nm": 77}, "permittivity_at_633_nm": {"ε1": -26, "ε2": 32}, "interband_ε2": {"0.5 eV": 108, "0.75 eV": 78, "1 eV": 62, "1.25 eV": 47, "1.5 eV": 47, "2 eV": 29, "3 eV": 10, "5 eV": 2.9}, "plasmonic_quality_−ε1/ε2_at_633_nm": 0.83, "colour_CIELAB": {"L*": 90, "a*": 0, "b*": 0, "C*": 0}, "sunlight_absorbed_by_an_opaque_piece_percent": 23, "daylight_through_a_10_nm_film_percent": 13, "width_of_hyperbolic_range_eV": 0.0, "absorption_of_a_small_sphere_in_water_um2_per_um3": {"400 to 700 nm": 8.2, "700 to 1350 nm": 2.4}, "mean_interband_ε2_from_800_to_2500_nm": 65}, "ground_state": {"method": "r²SCAN", "program": "dft", "energy_above_hull_meV_per_atom": 99, "magnetic_order": "none"}, "notes_on_the_results": {"notes": ["The free electrons' plasma energy is 5.63 eV (6.9 at 5° from a, 4.9 along b and 4.9 nearly perpendicular to the ab plane). The plasmon is given for light polarised in the direction in which the crystal conducts best. With the transitions between bands, the lowest plasmon lies at 11.50 eV, where that polarisation's ε₁ rises through zero and ε₂, with the free electrons' part, is 0.65.", "For light polarised in the direction in which the crystal conducts best, the ε₂ of the transitions between bands is already over 1 at 0.3 eV, the lowest energy that is looked at, so no onset is given. A clear window, in which it stays under 1 just above the plasmon, is looked for only where the plasmon lies under 5 eV.", "At 633 nm, depending on the polarisation, the reflectance runs from 75 to 79%, a contrast of 4 points.", "The absorption of a small sphere of it in water has no strong, clear peak between 0.5 and 5 eV, but rises to 115 μm² per μm³ by 5 eV. The sphere's plasmon needs ε₁ near −3.5 and a small ε₂."]}, "run_times": {"this_property": ["r²SCAN single point with independent-particle optics (13 atoms, 375 k-points, 147 bands, k·p interpolation between the k-points): 65 s on 16 vCPUs (AMD EPYC)."]}}